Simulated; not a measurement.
{"formula": "C10H18O3", "space_group": "P-1", "property": "effective masses", "method": {"name": "r²SCAN+rVV10 without spin–orbit coupling or phonons, as the bare bands' conductivity masses, averaged over each edge's carriers at 300 K", "program": "The DFT code and BoltzTraP2 26.3.1"}, "notes": ["A carrier's mass is the harmonic mean over directions.", "The distance to the next band is the least at one k-point, among the states within 0.1 eV of the edge.", "A density-of-states mass gives the effective density of states at 300 K, and can lie under the conductivity mass where a band isn't parabolic.", "Values are capped at 50 mₑ. A heavier mass is only rough, and the interpolation's noise can make it far too light.", "Coordinates of k are in the reciprocal axes of the conventional cell.", "The remaining notes are on the crystal's structure and ground state.", "In a crystal of molecules, the gap in r²SCAN+rVV10 was typically 35 to 45% narrower than by G₀W₀ in our tests."], "structure": {"cell": {"a": 5.62, "b": 6.119, "c": 15.518, "alpha": 88.33, "beta": 92.39, "gamma": 63.1}, "sites": [["C", "2i", 0.011, 0.293, 0.4166], ["C", "2i", 0.1954, 0.5861, 0.7381], ["C", "2i", 0.2361, 0.6164, 0.643], ["C", "2i", 0.2398, 0.8667, 0.0974], ["C", "2i", 0.2814, 0.4143, 0.9201], ["C", "2i", 0.3529, 0.7104, 0.2972], ["C", "2i", 0.4092, 0.0523, 0.8284], ["C", "2i", 0.4555, 0.3635, 0.6224], ["C", "2i", 0.4777, 0.4207, 0.7793], ["C", "2i", 0.4813, 0.2536, 0.8566], ["H", "2i", 0.0647, 0.4985, 0.7438], ["H", "2i", 0.0997, 0.7614, 0.7682], ["H", "2i", 0.1241, 0.2369, 0.5381], ["H", "2i", 0.0753, 0.4922, 0.8929], ["H", "2i", 0.0895, 0.9866, 0.1395], ["H", "2i", 0.1802, 0.7288, 0.0762], ["H", "2i", 0.2155, 0.1274, 0.7923], ["H", "2i", 0.2346, 0.9787, 0.0404], ["H", "2i", 0.2017, 0.6487, 0.3083], ["H", "2i", 0.3223, 0.7437, 0.6336], ["H", "2i", 0.2947, 0.3075, 0.9795], ["H", "2i", 0.3222, 0.5665, 0.9376], ["H", "2i", 0.2492, 0.9097, 0.2871], ["H", "2i", 0.3994, 0.9469, 0.8852], ["H", "2i", 0.4832, 0.0347, 0.6099], ["H", "2i", 0.4416, 0.0757, 0.2123], ["H", "2i", 0.4492, 0.6318, 0.4369], ["H", "2i", 0.5577, 0.5401, 0.8056], ["O", "2i", 0.0379, 0.7265, 0.5022], ["O", "2i", 0.2332, 0.2451, 0.3923], ["O", "2i", 0.3354, 0.1995, 0.6142]], "relaxed_in": "r²SCAN+rVV10", "starting_structure": "a measured one from the Crystallography Open Database"}, "values": {"electron_mass_mₑ": 6.2, "electron_masses_by_direction_mₑ": {"at 14° from [1−10]": 2.5, "at 8° from [110]": 12, "normal to the ab plane": "over 50"}, "electron_density_of_states_mass_mₑ": 6.2, "effective_density_of_conduction_states_at_300_K_per_cm3": 3.9e+20, "conduction_bottom_at": "zone-boundary point k = (0.5, 0.5, 0)", "distance_to_the_next_conduction_band_eV": 0.21, "hole_mass_mₑ": 24, "hole_masses_by_direction_mₑ": {"at 9° from [1−10]": 10, "at 4° from [110]": 45, "normal to the ab plane": "over 50"}, "hole_density_of_states_mass_mₑ": 14, "effective_density_of_valence_states_at_300_K_per_cm3": 1.4e+21, "valence_top_at": "zone-boundary point k = (0.5, 0, −0.5)", "distance_to_the_next_valence_band_eV": 0.0}, "ground_state": {"method": "r²SCAN+rVV10", "program": "dft", "energy_above_hull_meV_per_atom": 88, "magnetic_order": "none"}, "notes_on_the_results": {"notes": ["Electrons, whose edge lies at the zone-boundary point k = (0.5, 0.5, 0): 2.50 mₑ at 14° from [1−10], 12.3 at 8° from [110] and 30000 normal to the ab plane, with a harmonic mean of 6.23. Their density-of-states mass, with all bands and valleys, is 6.18 mₑ. At the edge's own wavevector, the next band lies 0.27 eV higher. Among the states within 0.1 eV of the edge, that vertical distance falls to about 0.21 eV.", "Holes, whose edge lies at the zone-boundary point k = (0.5, 0, −0.5): 10.0 mₑ at 9° from [1−10], 44.7 at 4° from [110] and 410 normal to the ab plane, with a harmonic mean of 24.1. Their density-of-states mass, with all bands and valleys, is 14.5 mₑ. At the edge's own wavevector, the next band lies 0.18 eV lower. Among the states within 0.1 eV of the edge, that vertical distance falls to zero.", "The remaining notes are on the crystal's structure and ground state.", "Its volume ends 8% smaller than in the measured structure from which it began. The calculation leaves out thermal and zero-point expansion."], "on_the_method": {"known_error": "We have no test on crystals of molecules or on bands as narrow as its electrons' and holes', whose masses depend strongly on the functional, and whose real carriers often hop as small polarons."}}, "run_times": {"this_property": ["r²SCAN+rVV10 single point with band energies, 5 runs (62 atoms, 24 k-points): from 7 s (bands at 2 k-points) to 35 s (bands at 320 k-points) on 16 vCPUs (AMD EPYC), summing to 1.9 min.", "BoltzTraP2, band interpolation and Boltzmann transport (62 atoms, 7 bands, 235 irreducible k-points): 5 s on 4 vCPUs (AMD EPYC).", "Together these used 31 vCPU-minutes."]}}